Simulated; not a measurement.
{"material": "amorphous In₃₅Zn₂₆W₂₀Sn₁₉ oxide", "nominal_atomic_percent": {"In": 12.66, "O": 63.83, "Sn": 6.87, "W": 7.23, "Zn": 9.4}, "how_its_cells_were_made": "The learned potential PET-MAD-S 1.6 cooled 6 melts of about 100 atoms (starting temperature 2800 to 4100 K) at 62 to 89 K/ps, with its pressure corrected to DFT's, to 45% of their starting temperature, and then to 300 K in a few ps. VASP, in r²SCAN+rVV10 without spin, then relaxed each glass's atoms and volume at 0 K. Springs kept the hot anions from pairing. So fast a quench leaves more disorder than a real glass has, and the composition may really crystallise or unmix.", "cell": "Number 6 of 6. One cell's values scatter about the glass's.", "atoms_in_the_cell": {"In": 14, "O": 66, "Sn": 7, "W": 7, "Zn": 10}, "structure": {"method": "A learned potential's quench, last relaxed in r²SCAN+rVV10 by our DFT code.", "cubic_cell_side_angstrom": 10.952, "positions_angstrom": {"In": [[2.21, 9.2, 1.56], [5.0, 0.18, 0.83], [9.56, 7.63, 6.83], [8.21, 7.28, 3.88], [5.5, 5.2, 3.87], [0.79, 7.27, 9.55], [4.17, 10.71, 6.42], [9.65, 7.48, 0.93], [4.42, 5.32, 8.67], [2.62, 6.09, 1.08], [5.56, 7.31, 1.11], [7.83, 2.0, 9.77], [4.16, 8.6, 9.41], [7.99, 0.56, 2.6]], "O": [[8.8, 5.96, 2.15], [0.11, 4.01, 9.49], [5.65, 9.41, 5.68], [8.35, 10.17, 4.15], [4.3, 2.54, 1.7], [5.36, 3.3, 4.65], [0.26, 4.25, 5.75], [2.93, 9.29, 5.6], [7.58, 5.24, 4.36], [9.84, 1.39, 9.69], [1.34, 10.17, 3.26], [6.52, 4.48, 1.93], [10.0, 8.18, 2.97], [4.93, 6.76, 5.17], [2.14, 8.97, 8.99], [10.82, 0.8, 5.03], [6.47, 2.11, 8.09], [3.9, 0.08, 8.53], [0.79, 7.68, 0.58], [4.81, 5.61, 10.93], [9.87, 6.47, 5.02], [2.97, 10.9, 0.39], [5.88, 1.02, 5.76], [7.5, 10.84, 9.37], [4.84, 3.78, 7.0], [8.38, 1.08, 0.66], [1.97, 7.46, 2.73], [2.29, 5.79, 9.76], [1.84, 6.88, 5.27], [8.6, 8.37, 8.57], [9.79, 3.81, 3.81], [10.21, 2.37, 7.2], [9.76, 6.38, 10.1], [4.0, 9.17, 2.94], [4.15, 3.48, 9.64], [0.57, 1.89, 0.85], [7.58, 2.52, 3.13], [2.16, 4.05, 0.52], [2.58, 4.21, 4.73], [10.01, 0.08, 2.18], [0.75, 10.94, 7.8], [5.87, 1.76, 10.72], [10.62, 9.23, 5.81], [6.66, 7.99, 2.75], [5.91, 0.27, 2.7], [7.23, 4.05, 10.04], [6.0, 8.83, 8.4], [9.04, 5.55, 7.48], [5.78, 9.38, 10.92], [0.91, 5.11, 2.75], [2.33, 4.27, 7.76], [1.43, 2.28, 3.29], [9.18, 3.56, 1.07], [0.42, 10.33, 10.7], [8.7, 9.26, 0.26], [7.13, 7.19, 10.53], [4.22, 6.21, 2.63], [6.4, 5.94, 7.98], [4.02, 7.17, 7.8], [7.67, 7.91, 5.91], [0.52, 7.17, 7.56], [8.7, 0.06, 6.99], [2.0, 1.99, 9.48], [7.89, 3.15, 6.05], [3.59, 7.93, 0.38], [2.96, 1.33, 5.78]], "Sn": [[3.36, 7.71, 4.2], [5.43, 3.73, 0.32], [9.17, 4.66, 5.68], [10.4, 9.95, 3.9], [5.83, 7.56, 6.81], [1.99, 10.93, 9.44], [8.0, 5.79, 9.27]], "W": [[7.5, 9.15, 9.81], [1.79, 3.83, 9.61], [10.35, 0.71, 6.81], [10.3, 0.73, 0.38], [6.19, 2.69, 6.35], [8.4, 4.13, 2.47], [0.97, 3.87, 4.01]], "Zn": [[1.45, 5.64, 6.69], [7.48, 10.04, 5.91], [1.94, 0.59, 4.4], [1.47, 8.59, 6.57], [5.76, 9.46, 3.65], [5.54, 2.15, 3.18], [0.44, 6.92, 3.82], [3.1, 3.14, 6.31], [4.73, 1.75, 9.03], [2.37, 2.36, 1.48]]}}, "density": {"method": "The volume that VASP's r²SCAN+rVV10 gave after the learned potential's quench.", "known_error": "It was 4% from the measured density (root mean square) in 45 oxide glasses and dense films.", "g_per_cm3": 6.87}, "thermal_conductivity": {"method": "Calculated by the harmonic theory of Allen and Feldman, in r²SCAN+rVV10 without spin, by our plane-wave PAW DFT code. That relaxed the cell's atoms again at its volume, to 0.003 eV/Å, and found its force constants by perturbation theory, at 500 eV and Γ. They were interpolated to 4×4×4 wavevectors, with the long-ranged forces of the Born charges. A mode's diffusivity sums its couplings to the others by the heat flux, and we gave that sum's delta function a Gaussian's standard deviation of 0.96 meV, which is four spacings of the lower half of the modes. The modes have Bose–Einstein statistics, and the structure is frozen at every temperature. Anharmonicity, the long free paths of sound waves, any electrons' heat and a film's interfaces are left out.", "known_error": "It usually reads low, and it failed its check on films. For about 55 bulk oxide glasses at room temperature, it gave a median 0.8 of the measured value, and 0.65 to 1.1 for eight in ten. About a quarter of those were measured as diffusivities, which we multiplied by our own heat capacities. For 19 oxide and nitride films the median was 0.8 too, but that range was 0.5 to 1.6, and it predicted the changes between one laboratory's films no better than assuming none. In–Zn and In–Ga–Zn oxides read 0.45 to 0.75, and no oxide of Hf or Zr could be checked. Other temperatures are nearly unchecked, and the cold values can be much lower still, as Si₃N₄'s was at 100 K.", "at_300_k_w_per_m_k": 0.747, "along_x_y_and_z_at_300_k_w_per_m_k": [0.735, 0.734, 0.772], "by_temperature_w_per_m_k": {"100 K": 0.419, "150 K": 0.55, "200 K": 0.64, "250 K": 0.703, "300 K": 0.747, "400 K": 0.801, "500 K": 0.831, "600 K": 0.849}}, "dielectric_response": {"method": "Perturbation theory in r²SCAN+rVV10 by our DFT code, on a shifted 2×2×2 mesh, with the ions' part from the harmonic modes at Γ. One soft mode can dominate that part in a cell.", "known_error": "These weren't themselves checked against measurements. In 356 oxide cells both constants were a median 2% above those of a method in VASP, whose static constant erred by about 25% against measured oxides. That one was 1.6 to 1.8 times too high for five of nine films with much La or Zr, and only 0.4 to 0.6 of the four highest measured constants, those of Nb₂O₅, SrTa₂O₆, LaLuO₃ and a bismuth borate.", "electronic_dielectric_constant": 4.33, "static_dielectric_constant": 16.3, "mean_born_charges_e": {"In": 3.41, "O": -2.09, "Sn": 4.26, "W": 5.4, "Zn": 2.24}}, "run_times": ["r²SCAN+rVV10 relaxation, perturbation theory with a field and Allen–Feldman sums in our DFT code (104 atoms): 638 s on 16 vCPUs (AMD EPYC)."]}